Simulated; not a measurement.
{"formula": "Ca3Al2As4", "space_group": "C2/c", "property": "dielectric response", "method": {"name": "r²SCAN perturbation theory, at 0 K", "program": "dft", "known_error": "In our tests against measurements, in r²SCAN, electronic permittivities of main-group and closed-shell compounds were typically 4% too high (65 crystals), and static ones under 20 were 4% off (85, mostly measured at room temperature)."}, "notes": ["In our tests on crystals that have gaps under 1.5 eV and no Pb or Bi, the electronic permittivity was up to 40% off.", "The indices and the reflectance, at normal incidence, hold well below the gap and above the vibrations, and the polarisability is by Clausius and Mossotti's relation. A single permittivity is a mean over directions, and the single index and the reflectance follow from the mean electronic permittivity. The principal indices are listed lowest first, and the birefringence is their spread.", "Tensors have x along a and y in the plane of a and b, and a Born tensor is that of the atom at its site's listed position, with a row for each direction of the field. An element's sites are numbered in the structure's order.", "The listed frequencies are harmonic, at Γ and transverse, with each degenerate set given once. Stability away from Γ wasn't calculated.", "The remaining notes are on the crystal's structure and ground state.", "The gap in r²SCAN is typically 20 to 30% too narrow, by our tests."], "caution": "Some of these results are doubtful; see the notes after them.", "structure": {"cell": {"a": 12.982, "b": 10.108, "c": 6.636, "beta": 90.79}, "sites": [["Ca", "4e", 0, 0.0988, 0.25], ["Ca", "8f", 0.1214, 0.372, 0.9758], ["Al", "8f", 0.2038, 0.1241, 0.5891], ["As", "8f", 0.1115, 0.3294, 0.4763], ["As", "8f", 0.1544, 0.088, 0.9381]], "relaxed_in": "r²SCAN", "starting_structure": "a calculated one from the Materials Project"}, "values": {"static_permittivity": 17.7, "electronic_permittivity": 8.44, "ionic_permittivity": 9.24, "refractive_index": 2.91, "principal_refractive_indices": [2.82, 2.926, 2.969], "birefringence": 0.149, "reflectance_below_the_gap": 0.238, "electronic_polarisability_Å3_per_formula_unit": 37.0, "static_permittivity_tensor": [[14.4, 0, -0.6], [0, 15.1, 0], [-0.6, 0, 23.5]], "electronic_permittivity_tensor": [[8.16, 0, -0.29], [0, 8.81, 0], [-0.29, 0, 8.36]], "born_charges_e": [{"site": "Ca1", "mean": 2.27, "tensor": [[2.89, 0, 0.04], [0, 1.75, 0], [-0.37, 0, 2.18]]}, {"site": "Ca2", "mean": 2.47, "tensor": [[2.43, 0.24, -0.01], [0.28, 2.82, 0.08], [0.08, 0.18, 2.17]]}, {"site": "Al", "mean": 2.2, "tensor": [[1.89, 0.09, -0.28], [0.41, 2.62, -0.39], [-0.26, 0.07, 2.1]]}, {"site": "As1", "mean": -2.97, "tensor": [[-3.25, 0.16, -0.06], [0.03, -3.2, 0.21], [-0.05, 0.14, -2.45]]}, {"site": "As2", "mean": -2.85, "tensor": [[-2.51, 0.1, 0.33], [-0.06, -3.11, 0.18], [0.42, 0.24, -2.91]]}], "infrared_active_frequencies_cm-1": [79, 87, 93, 97, 110, 117, 118, 140, 154, 158, 172, 172, 177, 181, 197, 200, 205, 237, 314, 318, 321, 326, 339, 351], "permittivity_that_each_adds": [4.15, 0.01, 0.07, 0.01, 0.0, 0.03, 0.06, 0.12, 0.22, 0.12, 0.38, 0.44, 0.03, 0.39, 0.31, 0.88, 0.59, 0.14, 0.41, 0.22, 0.19, 0.07, 0.36, 0.03], "other_optical_frequencies_cm-1": [73, 83, 85, 95, 96, 104, 115, 116, 134, 138, 144, 150, 165, 173, 175, 177, 202, 206, 208, 213, 243, 273, 280, 323, 338, 359, 368], "highest_polar_longitudinal_frequency_cm-1": 367}, "ground_state": {"method": "r²SCAN", "program": "dft", "energy_above_hull_meV_per_atom": 0, "magnetic_order": "none"}, "notes_on_the_results": {"notes": ["The k-mesh may be coarse for the vibrations. It wasn't refined further, since a small error in their forces would change the static permittivity by under 4%.", "The least direct gap is only 1.44 eV in r²SCAN, whose gaps are usually too narrow, so the electronic permittivity and the figures that grow with it may be too large. In our tests r²SCAN's ε∞ was 7% above measurement in GaAs, but 29% in Cu₂O, whose band edge has d states.", "Of the 9.24 that the ions add to the mean permittivity, 4.15 comes from the vibration at 79 cm⁻¹ (kinetic energy 80% Ca and 19% As) and 0.88 from that at 200 cm⁻¹ (65% Ca and 28% As). The polar vibrations' mean frequency, weighted by what each adds and taken over inverse squares, is 108 cm⁻¹.", "The lowest optical vibration's kinetic energy is 95% Ca, and the highest one's 87% Al and 10% As.", "The structure's symmetry forbids piezoelectricity."]}, "run_times": {"this_property": ["r²SCAN DFPT Γ-point phonons, permittivity and Born charges with their ground state (18 atoms, 54 k-points, further k-points of its own for the field's response): 3.0 min on 16 vCPUs (AMD EPYC)."]}}